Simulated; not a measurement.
{"formula": "TlSr2Nb3O10", "space_group": "P4/mmm", "property": "spin–orbit splittings at the band edges", "method": {"name": "r²SCAN with spin–orbit coupling", "program": "dft", "known_error": "In our tests on 11 semiconductors with no atom heavier than tellurium, r²SCAN's split-off energies were typically 5% under the measured ones (in Carrier and Wei, arXiv:cond-mat/0403409), while its gaps are usually too narrow, and its spin splittings have had only one test against measurement (Sakano et al., arXiv:1205.3005)."}, "notes": ["The bands, and so the gap, were made self-consistent with spin–orbit coupling, with no atom moved.", "The crystal has an inversion, which with time reversal keeps every level twofold, so no band's spins are split.", "Coordinates of k are in the reciprocal axes of the conventional cell.", "The remaining notes are on the crystal's structure and ground state.", "The gap in r²SCAN is typically 20 to 30% too narrow, by our tests."], "structure": {"cell": {"a": 3.927, "c": 15.195}, "sites": [["Tl", "1a", 0, 0, 0], ["Sr", "2g", 0, 0, 0.3537], ["Nb", "1d", 0.5, 0.5, 0.5], ["Nb", "2h", 0.5, 0.5, 0.2122], ["O", "2e", 0, 0.5, 0.5], ["O", "2h", 0.5, 0.5, 0.0961], ["O", "2h", 0.5, 0.5, 0.3715], ["O", "4i", 0, 0.5, 0.2397]], "relaxed_in": "r²SCAN", "starting_structure": "a calculated one, made by putting other elements into a structure from the Materials Project or the Crystallography Open Database and relaxing it with the learned potential PET-OMat"}, "values": {"r²SCAN_gap_without_the_coupling_eV": 1.96, "r²SCAN_gap_with_the_coupling_eV": 1.96, "valence_top_at": "R", "conduction_bottom_at": "near k = (0, 0, 0.25)", "valence_spin_splitting_meV": 0, "valence_spin_splitting_coefficient_α_eV_Å": 0, "conduction_spin_splitting_meV": 0, "conduction_spin_splitting_coefficient_α_eV_Å": 0}, "ground_state": {"method": "r²SCAN", "program": "dft", "energy_above_hull_meV_per_atom": 11, "magnetic_order": "none"}, "notes_on_the_results": {"notes": ["Without the coupling, neither edge is a threefold level that lies clear of the other bands, so no split-off energy is given."]}, "run_times": {"this_property": ["r²SCAN+SOC single point with band energies (16 atoms, 36 k-points, with a search for the band edges over many further k-points): 19 s on 16 vCPUs (Intel Xeon)."]}}